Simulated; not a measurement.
{"formula": "Tl3CrSe3", "space_group": "P2_1/m", "property": "magnetic ground state among collinear orders", "method": {"name": "r²SCAN+rVV10", "program": "dft", "known_error": "On insulators without a U in our tests, it told rightly whether a magnet has a net moment or is an antiferromagnet in 124 of 135, missed measured ordered moments by 0.4 μB on average, and gave an order to 9 of 22 that really have none. Its competing phases and elements may have used any of our builds. Put on one zero, their energies agreed within 0.13 meV per atom in nine of ten, but about one magnetic run in fifty ended in another state."}, "notes": ["The moments are spins alone, and a site's is that within a sphere whose radius is about 0.4 of its atom's shortest bond.", "A label such as Se1 counts that element's sites, in the structure's order.", "The values with spin–orbit coupling rest on a further run, with no atom moved and the spins started along c. All the others leave it out.", "The ground state's band edges weren't searched for again with spin–orbit coupling, so its gap with that may be too wide. The ground state's two gaps alone don't show whether spin–orbit coupling has inverted the bands."], "caution": "Some of these results are doubtful; see the notes after them.", "structure": {"cell": {"a": 8.392, "b": 3.893, "c": 11.372, "beta": 88.59}, "sites": [["Tl", "2e", 0.1104, 0.25, 0.153], ["Tl", "2e", 0.141, 0.25, 0.6286], ["Tl", "2e", 0.666, 0.25, 0.6167], ["Cr", "2e", 0.6114, 0.25, 0.1137], ["Se", "2e", 0.1818, 0.25, 0.8936], ["Se", "2e", 0.5885, 0.25, 0.8932], ["Se", "2e", 0.5956, 0.25, 0.3415]], "relaxed_in": "r²SCAN+rVV10", "starting_structure": "a calculated one from the Alexandria database"}, "values": {"magnetic_order": "antiferromagnetic", "kind_of_order_is_decided_in_this_method": true, "net_moment_μB_per_formula_unit": 0.0, "site_moments_μB": {"Cr": [2.95, -2.95], "Se1": [0.05, -0.05], "Se2": [0.11, -0.11]}, "with_spin_orbit": {"sizes_of_spin_moments_μB": {"Cr": 2.95}}, "without_it_on_the_same_k_points": {"sizes_of_spin_moments_μB": {"Cr": 2.95}}, "list_of_orders": [{"order": "the ground state's order (spins opposed in none of the Cr–Cr pairs at 3.76 Å, all at 7.24 Å and none at 9.15 Å)", "energy_meV_per_magnetic_atom": -3.9}, {"order": "spins opposed in none of the Cr–Cr pairs at 3.76 Å, all at 7.24 Å and all at 9.15 Å", "energy_meV_per_magnetic_atom": -3.5}, {"order": "spins opposed in none of the Cr–Cr pairs at 3.76 Å, none at 7.24 Å and all at 9.15 Å", "energy_meV_per_magnetic_atom": -1.0}, {"order": "parallel spins", "energy_meV_per_magnetic_atom": 0}, {"order": "spins opposed in all of the Cr–Cr pairs at 3.76 Å, none at 7.24 Å and all at 9.15 Å", "energy_meV_per_magnetic_atom": 27}]}, "ground_state": {"method": "r²SCAN+rVV10", "program": "dft", "energy_above_hull_meV_per_atom": 18}, "notes_on_the_results": {"notes": ["By their coarse meshes of k-points, the list's energies can be several meV off.", "Spins are parallel out to 6.67 Å, and opposed in all of the Cr–Cr pairs at 7.22 Å and in none at 7.79 Å. The spins form (100) layers 1.9 to 6.5 Å apart, two up and two down.", "This is the lowest state found from ten collinear starts. The list's distances and energies, per Cr, are from rougher runs with fewer k-points, on the structure relaxed from parallel spins. With the two compared states relaxed and with the full k-points, this state lies 3.2 meV per Cr below parallel spins. The list leaves out further states, from +28 up.", "Calculated moments can open a gap as narrow as this crystal's in one that is really a metal, as r²SCAN's do in TaSe₂, though a real gap may also be wider."]}}